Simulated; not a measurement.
{"material": "amorphous Ge₃₁As₁₄Se₅₅", "nominal_atomic_percent": {"As": 14.0, "Ge": 31.0, "Se": 55.0}, "how_its_cells_were_made": "A learned potential (a NEP) cooled 6 melts of about 100 atoms (starting temperature 1200 K) at 0.7 K/ps, under 0.3 GPa, and another, PET-MAD, annealed them. VASP, in r²SCAN+rVV10 without spin, then relaxed each glass's atoms and volume at 0 K. The melts were cooled under a load, which was chosen to bring six trial glasses near their measured densities. So fast a quench leaves more disorder than a real glass has, and the composition may really crystallise or unmix.", "cell": "Number 4 of 6. One cell's values scatter about the glass's.", "atoms_in_the_cell": {"As": 14, "Ge": 31, "Se": 55}, "structure": {"method": "A learned potential's quench, last relaxed in r²SCAN+rVV10 by our DFT code.", "cubic_cell_side_angstrom": 14.097, "positions_angstrom": {"As": [[5.81, 13.88, 2.0], [10.46, 5.34, 9.35], [2.27, 9.28, 7.79], [7.26, 1.23, 4.89], [3.73, 1.39, 8.85], [1.43, 7.69, 11.24], [0.87, 10.08, 10.98], [0.01, 9.61, 8.72], [1.2, 7.19, 2.93], [3.85, 1.52, 6.4], [6.35, 11.89, 4.5], [13.9, 5.24, 9.36], [10.57, 3.55, 7.69], [1.42, 2.34, 9.23]], "Ge": [[12.38, 4.07, 3.7], [8.04, 4.75, 11.93], [11.45, 0.56, 11.14], [9.7, 13.29, 12.34], [2.75, 7.34, 9.21], [8.36, 10.18, 13.75], [0.79, 10.45, 2.27], [5.91, 11.63, 9.31], [0.54, 12.47, 6.12], [9.74, 4.52, 5.53], [7.56, 1.66, 13.92], [11.96, 11.72, 3.72], [10.46, 9.61, 11.22], [1.77, 4.76, 2.71], [2.03, 3.89, 13.41], [2.63, 13.65, 5.42], [7.27, 6.75, 5.74], [7.1, 2.39, 8.26], [7.59, 10.64, 6.34], [3.55, 12.79, 2.42], [9.5, 12.56, 9.05], [0.91, 0.05, 10.12], [8.75, 9.83, 3.04], [13.17, 2.98, 13.13], [4.53, 6.57, 4.14], [4.5, 6.06, 11.82], [12.86, 7.52, 9.25], [10.19, 3.99, 0.75], [2.96, 11.36, 10.41], [0.57, 10.2, 4.85], [12.91, 4.13, 7.35]], "Se": [[9.39, 8.5, 1.27], [1.07, 1.72, 13.26], [8.04, 3.28, 1.51], [4.91, 3.5, 8.5], [2.7, 11.17, 0.95], [10.95, 10.7, 9.19], [3.9, 11.59, 4.64], [11.21, 5.55, 2.21], [0.32, 2.21, 7.09], [6.43, 10.28, 2.75], [10.04, 5.48, 12.99], [5.04, 6.9, 9.67], [0.18, 2.99, 2.8], [11.56, 2.06, 0.51], [13.11, 5.56, 5.41], [10.79, 7.35, 8.04], [8.89, 12.61, 6.76], [14.08, 12.63, 8.45], [3.37, 3.99, 11.47], [7.87, 2.38, 11.69], [8.39, 8.7, 11.71], [6.39, 5.86, 13.23], [13.35, 13.36, 11.65], [1.79, 5.5, 8.03], [5.92, 0.3, 6.77], [8.88, 13.86, 0.39], [1.9, 0.16, 3.19], [3.11, 4.72, 4.7], [8.94, 8.92, 5.27], [10.87, 2.48, 4.51], [3.05, 7.52, 13.01], [1.48, 8.21, 5.8], [7.36, 3.44, 5.87], [2.7, 13.42, 11.54], [10.72, 0.46, 8.89], [4.96, 10.47, 11.24], [13.13, 11.94, 1.66], [6.73, 6.15, 3.4], [14.09, 5.15, 13.44], [12.66, 13.47, 5.19], [12.11, 2.84, 11.0], [3.68, 12.15, 8.25], [12.35, 9.64, 4.74], [5.29, 0.91, 14.04], [0.18, 8.41, 1.12], [8.05, 5.29, 9.57], [10.75, 11.18, 13.09], [3.45, 7.85, 2.46], [3.44, 4.14, 1.16], [7.88, 12.78, 10.78], [6.82, 9.57, 8.24], [9.65, 12.05, 3.2], [5.39, 1.68, 3.45], [12.18, 7.99, 11.55], [5.03, 7.76, 6.09]]}}, "density": {"method": "The volume that VASP's r²SCAN+rVV10 gave after the learned potential's quench.", "known_error": "It was about 4% under the measured density in 32 chalcogenide glasses and films.", "g_per_cm3": 4.53}, "thermal_conductivity": {"method": "Calculated by the harmonic theory of Allen and Feldman, in r²SCAN+rVV10 without spin, by our plane-wave PAW DFT code. That relaxed the cell's atoms again at its volume, to 0.003 eV/Å, and found its force constants by perturbation theory, at 300 eV and Γ. They were interpolated to 4×4×4 wavevectors, with the long-ranged forces of the Born charges. A mode's diffusivity sums its couplings to the others by the heat flux, and we gave that sum's delta function a Gaussian's standard deviation of 0.42 meV, which is four spacings of the lower half of the modes. The modes have Bose–Einstein statistics, and the structure is frozen at every temperature. Anharmonicity, the long free paths of sound waves, any electrons' heat and a film's interfaces are left out.", "known_error": "It usually reads low, and it failed its check on changes. For about 35 chalcogenide glasses and films at room temperature, it gave a median of about 0.75 of the measured value, and 0.6 to 1.15 for eight in ten. Most bulk selenides read about 0.7, as did Ge₂Sb₂Te₅, the best-measured film, while one laboratory's films and two Te-rich glasses mostly read high. It followed the changes among bulk Ge–Ga–Se glasses, but among like tellurides it did worse than assuming none. Other temperatures are unchecked, and many such glasses soften or crystallise below 600 K.", "at_300_k_w_per_m_k": 0.177, "along_x_y_and_z_at_300_k_w_per_m_k": [0.213, 0.153, 0.165], "by_temperature_w_per_m_k": {"100 K": 0.155, "150 K": 0.167, "200 K": 0.172, "250 K": 0.175, "300 K": 0.177, "400 K": 0.179, "500 K": 0.18, "600 K": 0.18}}, "dielectric_response": {"method": "Perturbation theory in r²SCAN+rVV10 by our DFT code, on one shifted k-point, with the ions' part from the harmonic modes at Γ. One soft mode can dominate that part in a cell.", "known_error": "These weren't checked against measurements, and defect levels in a quenched cell's gap can inflate them. In 99 chalcogenide cells the electronic constant was a median 6% above that of a method in VASP, and the static one 9%. In this cell, the program warned that the k-points may be too few for this response.", "electronic_dielectric_constant": 8.31, "static_dielectric_constant": 12.6, "mean_born_charges_e": {"As": 0.7, "Ge": 2.19, "Se": -1.41}}, "run_times": ["r²SCAN+rVV10 relaxation, perturbation theory with a field and Allen–Feldman sums in our DFT code (100 atoms): 879 s on 16 vCPUs (AMD EPYC)."]}